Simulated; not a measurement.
{"defect": "P in place of Si", "passivant": "H", "place": "8.5 Å into the Si from interface 1, the upper (001) face of Si under HfO₂", "stack": "HfO₂ on Si(001)", "series": ["H beside P on the Si site of Si in a stack of HfO₂ on Si(001), by its depth at interface 1, the upper (001) face of Si under HfO₂"], "model": "The clean cell has 237 atoms and is 10.9 × 10.9 Å in the plane. It repeats 17 Å of Si and 14 Å of amorphous HfO₂, with no vacuum. The cell is a periodic stack of 17 Å of Si(001), at its own r²SCAN lattice in the plane, and 14 Å of amorphous HfO₂, of about 10.0 g/cm³. The channel's two faces have 24 Si–O and 4 Si–H bonds, and 2 Si–Si between their own atoms. The film has just enough oxygen to close every shell. The learned potentials NEP89 and PET-MAD melted the film and cooled it over about 160 ps, with restraints that kept the faces' chosen bonds, the layers and a small dipole, and kept it from crystallising. It was chosen from several such quenches for a clean gap and a weak field in the channel, in r²SCAN. r²SCAN made and undid 24 defects in it, to let it settle, and relaxed its atoms and its period. A real interface has many local structures, and this is only one model.", "method": "Plane-wave PAW DFT in our DFT code, with waves that fade out about a cutoff of 510 eV and end at 561, the one k-point (¼, ¼, ¼) and 0.01 eV of Gaussian smearing. The meta-GGA r²SCAN and the screened hybrid HSE06 each relaxed all the atoms, at a fixed lattice. The learned potential PET-MAD, which knows no charge, relaxed 46 starts of the bare defect and 78 with the passivant, and proposed their forms. Rough neutral single points, and then the relaxed states' orbitals, suggested which charges could be stable with the Fermi level between about -0.3 and 1.4 eV on HSE06's scale below. No charge past ±4 was tried, nor past ±2 in a cell that differs from the clean one only by an O atom or an added H. r²SCAN relaxed the likeliest forms, and any that were built by rule, with the charge +1, 0 or −1 when bare and +2, +1 or 0 with the passivant. In each charge that the bare defect or the passivated one held, it also relaxed any new form among the lowest two that another learned potential found from those forms and 32 or more distortions. For the bare and the passivated defect that search had two rounds, whose starts and forms are counted together, repeats included. The second had more and other distortions, and handed up to twice as many forms to r²SCAN. HSE06 relaxed the lowest of them, and further starts. Each charge's lowest state was then solved again with a free spin and a search for lower electronic states. A charge counts only if it stays at the defect, and its periodic images are removed by this study's own solution of Komsa and Pasquarello's model for layered dielectrics. The single points are only of the charges that HSE06 holds. So small a cell can't show a shallow level. A layer's band edges are calculated apart, in the same functional on a k-mesh, and lined up by the potential at its inner atoms. They are the bulk material's, and lack a thin layer's confinement, though a monolayer's are those of the lone sheet. A crystal's have r²SCAN's shift from spin–orbit coupling, which nothing else has, and a glass's lie in the tails of its bands. No energy has vibrations or temperature.", "known_errors": "Against 10 measured activation energies of H₂'s reaction with dangling bonds and of the H's loss, with zero-point terms, HSE06 was 0.35 eV off on average (16% of their size). That missed our marks, but beat predicting no change between like cases. The others' mean misses were: HISS 0.36 eV (17%), r²SCAN 0.39 eV (18%). At the Si and Ge of a channel, its barriers counted from H₂ in the gas were on average 0.33 eV too low (21%), and its energies to free an H atom 0.48 eV too high (18%). Some of the measured barriers count from H₂ dissolved in the oxide, which could move that first error by 0.1 eV (6%) either way. Those are all in Si, SiGe, SiC or SiO₂, and no other material's, passivant's or step's energy was checked. r²SCAN's anharmonic X–H stretches were on average 2.6% from 12 measured ones, some of them on free surfaces. That failed our check, as it did no better between like cases than predicting no change. Against 10 measured levels of dangling bonds at Si and SiC under SiO₂, HSE06 was 0.58 eV off on average (28% of the gap). That failed our check, as it did no better between like cases than predicting no change. On Si its +1/0 levels were on average 0.31 eV too low (28%), and its 0/−1 levels 0.13 eV too high (12%). On SiC those of a C adatom over a second-layer C, which may not be the measured centre, were 2.01 eV too high (62%). Against 46 measured levels of main-group defects in bulk crystals, placed in the middle of such stacks' channels, HSE06 gave a value for 43, and was 0.13 eV off on average (7% of the gap). That missed our marks, but beat predicting no change between like cases. Against 24 measured levels of transition metals placed likewise, HSE06 was 0.18 eV off on average (13% of the gap). That passed our check. Against 9 measured levels in insulators, which are less surely assigned, HSE06 gave a value for 7, and was 0.54 eV off on average (8% of the insulator's calculated gap), mostly too low. That missed our marks, but beat predicting no change between like cases. Against 36 measured valence offsets at insulators, HSE06 was 0.73 eV off on average (36% of their size), mostly too low. That missed our marks, but beat predicting no change between like cases. HSE06's isotropic hyperfine couplings were a median of 22% from 9 measured ones. That missed our marks, but beat predicting no change between like cases. This stack's HSE06 barrier for holes from Si into amorphous HfO₂, as a mean over its interfaces, is 0.20 eV (8%) under the median of 6 laboratories' measurements, which span 0.6 eV. This stack's HSE06 barrier for electrons from the valence edge of Si into amorphous HfO₂, as a mean over its interfaces, is 0.07 eV (2%) under one laboratory's measurement. A 4×4 k-mesh moved r²SCAN's formation energies of seven defects by up to 0.03 eV (about 1%) in a stack on Si that is 12 Å wide, and a Si vacancy's by 0.18 eV (about 5%) in one of 11 Å. The search for forms had one round unless the method says two, and it can miss a lower one, above all in a glass. After one round, a harder search put some charge over 0.1 eV lower in r²SCAN in 18 of 70 random defects, by 0.55 eV on average (19% of those formation energies) and up to 1.3. After two, a third round did so in 8 of 50 others, by 0.47 eV on average (23% of those formation energies) and up to 1.0. A state with fewer than two unpaired electrons had our DFT code's light search for lower electronic states, and its standard one lowered none of 180 such states. In 139 defects, VASP's r²SCAN levels on the same structures differed by 0.02 eV on average (0.8% of the first layer's HSE06 gap). In 73 cases drawn at random, a wider search from another seed found a passivated form over 0.1 eV lower in r²SCAN for 21, by up to 3.44 eV (74% of its binding energy). In 69 cases, VASP's r²SCAN binding energy on the same structures differed by 0.03 eV on average (0.5%).", "notes": ["In HSE06's charge +2 and 0 the passivant isn't bonded to P238, as it is in the rest. A level between the two sorts moves the passivant, which may have a barrier.", "The lone interstitial: In HSE06's charge +1 it brings the new bonds Si36–H238 and Si43–H238. In HSE06's charge −1 it brings the new bond Si55–H238.", "Bare: None of the other charges that were tried gave HSE06 a deep level in that range. This cell can't show a shallow level."], "conventions": "Edges, levels and orbitals count from each functional's own valence edge of Si, where that layer comes nearest to the bare defect, though a lone interstitial inside that layer counts from the edge at its own place. A built-in field makes that edge vary with depth, which moves any energy that changes the charge. A binding energy is what it takes to remove the passivant, and a reaction energy is negative where passivation gives energy off. An energy at an edge or at mid-gap has the Fermi level there in Si, and each defect in its lowest held charge. Atoms keep their numbers in the clean stack, added ones follow those, and z runs across the layers. Each near atom is at its periodic image nearest the defect, so a bond may cross the cell's edge. An IAO charge is an atom's charge in our DFT code's intrinsic atomic orbitals.", "band_edges_eV": {"HSE06": {"Si": {"valence": 0.0, "conduction": 1.13}, "amorphous HfO₂": {"valence": -2.27, "conduction": 3.28}}, "HISS": {"Si": {"valence": 0.0, "conduction": 1.41}, "amorphous HfO₂": {"valence": -2.6, "conduction": 3.75}}, "TASK": {"Si": {"valence": 0.0, "conduction": 1.0}, "amorphous HfO₂": {"valence": -2.01, "conduction": 3.31}}, "r²SCAN": {"Si": {"valence": 0.0, "conduction": 0.76}, "amorphous HfO₂": {"valence": -1.75, "conduction": 2.69}}, "G₀W₀ from HSE06, in the bulk crystal, on HSE06's scale, with no like correction to the defect's levels": {"known_error": "G₀W₀'s edges aren't shown to be better than the hybrids'. It has no vertex terms or vibrations, its gap of Si is 1.41 eV, or 26% over the 1.12 measured at room temperature, and a start from r²SCAN made seven crystals' gaps 6 to 15% narrower.", "Si": {"valence": -0.55, "conduction": 0.86}}}, "binding_energy_eV": {"against a free H atom": {"with both in charge +1": {"HSE06": 0.66, "HISS": 0.6, "r²SCAN": 0.84}, "at mid-gap": {"HSE06": 1.07, "HISS": 0.87, "r²SCAN": 1.2}, "at the conduction edge": {"HSE06": 1.64, "HISS": 1.58, "r²SCAN": 1.58}}, "against interstitial H, as found at one place 7.9 Å into the Si": {"at mid-gap, where HSE06 gives that the charge +1": {"HSE06": 0.2, "r²SCAN": 0.3}, "at the conduction edge, where HSE06 gives that the charge −1": {"HSE06": 0.69, "r²SCAN": 0.68}}}, "reaction_energy_at_mid-gap_eV": {"exchanging atoms with H₂ molecules": {"HSE06": 1.19, "HISS": 1.39, "r²SCAN": 1.13}}, "effect on the gap of Si": {"bare, it has the charge +1 across the gap, as a fixed charge or an ionised donor; with the passivant, it has a deep level in the gap": ["HSE06", "HISS", "TASK", "r²SCAN"]}, "lowest_held_charges_as_the_Fermi_level_rises_through_that_gap": {"bare": {"HSE06": ["+1"], "HISS": ["+1"], "TASK": ["+1"], "r²SCAN": ["+1"]}, "passivated": {"HSE06": ["+2", "0"], "HISS": ["+2", "0"], "TASK": ["+2", "0"], "r²SCAN": ["+2", "0"]}}, "charge_transition_levels_eV": {"bare": "No deep level was found.", "passivated": {"+2/+1, which are never the lowest together in HSE06": {"TASK": 0.08, "r²SCAN": 0.06}, "+2/0": {"HSE06": 0.26, "HISS": 0.5, "TASK": 0.02}, "+1/0, which are never the lowest together in HSE06": {"HSE06": 0.15, "HISS": 0.43, "TASK": -0.03, "r²SCAN": 0.02}}}, "agreement_of_the_functionals": {"spread_of_the_binding_energy_at_mid-gap": "0.33 eV, or 31% of HSE06's binding energy", "all_give_the_reaction_with_the_elements_one_sign": true}, "bare_at_mid-gap_in_HSE06": [{"charge": "+1", "net_spin_moment_mu_B": 0, "atoms": [{"atom": "P238", "bonds_angstrom": {"Si60": 2.341, "Si42": 2.342, "Si43": 2.346, "Si57": 2.353}, "bond_angles_degrees": [108.5, 109.2, 109.2, 109.4, 109.8, 110.8], "iao_charge": -0.02}], "new_bonds_angstrom": {"Si42–P238": 2.34, "Si43–P238": 2.35, "Si57–P238": 2.35, "Si60–P238": 2.34}, "largest_move_of_a_host_atom_angstrom": {"within 5 Å": 0.04, "beyond": 0.18}, "included_correction_for_periodic_images_eV": 0.05}], "passivated_in_HSE06": [{"charge": "+2", "net_spin_moment_mu_B": 0, "atoms": [{"atom": "P238", "bonds_angstrom": {"Si42": 2.337, "Si60": 2.337, "Si43": 2.355, "Si57": 2.358}, "bond_angles_degrees": [108.1, 108.6, 109.2, 109.4, 109.6, 111.8], "iao_charge": -0.01}, {"atom": "H239", "bonds_angstrom": {"Si55": 1.579, "Si44": 1.598}, "bond_angles_degrees": [151.9], "iao_charge": -0.12}, {"atom": "Si44", "bonds_angstrom": {"H239": 1.598, "Si37": 2.329, "Si50": 2.33, "Si36": 2.335}, "bond_angles_degrees": [90.2, 99.3, 113.4, 114.7, 117.0, 117.2], "iao_charge": 0.22, "iao_charge_in_the_clean_stack": 0.0}, {"atom": "Si55", "bonds_angstrom": {"H239": 1.579, "Si47": 2.324, "Si63": 2.334, "Si60": 2.35}, "bond_angles_degrees": [91.4, 102.6, 112.2, 114.4, 115.8, 116.7], "iao_charge": 0.22, "iao_charge_in_the_clean_stack": 0.0}, {"atom": "O123", "bonds_angstrom": {"Si5": 1.627, "Hf169": 2.074}, "bond_angles_degrees": [137.7], "iao_charge": -0.87, "iao_charge_in_the_clean_stack": -0.88}, {"atom": "Hf211", "bonds_angstrom": {"O181": 1.99, "O184": 1.991, "O175": 2.05, "O131": 2.059, "O202": 2.079}, "iao_charge": 1.55, "iao_charge_in_the_clean_stack": 1.56}], "new_bonds_angstrom": {"Si42–P238": 2.34, "Si43–P238": 2.35, "Si44–H239": 1.6, "Si55–H239": 1.58, "Si57–P238": 2.36, "Si60–P238": 2.34}, "broken_bonds_angstrom": {"Si44–Si55": 3.08, "O123–Hf211": 2.98}, "largest_move_of_a_host_atom_angstrom": {"within 5 Å": 0.37, "beyond": 0.37}, "localised_orbitals": [{"eV": 0.64, "spin": "both", "filling": 0.0, "share_on_the_near_atoms": 0.52, "largest_shares": {"Si44": 0.1, "Si55": 0.1, "H239": 0.06, "Si56": 0.03}}], "included_correction_for_periodic_images_eV": 0.2}, {"charge": "+1", "net_spin_moment_mu_B": 1, "atoms": [{"atom": "P238", "bonds_angstrom": {"H239": 1.608, "Si42": 2.286, "Si60": 2.3, "Si57": 2.304}, "bond_angles_degrees": [98.4, 99.7, 101.3, 116.4, 116.5, 118.6], "iao_charge": 0.03}, {"atom": "H239", "bonds_angstrom": {"P238": 1.608, "Si43": 1.663}, "bond_angles_degrees": [176.4], "iao_charge": -0.06}], "new_bonds_angstrom": {"Si42–P238": 2.29, "Si43–H239": 1.66, "Si57–P238": 2.3, "Si60–P238": 2.3, "P238–H239": 1.61}, "largest_move_of_a_host_atom_angstrom": {"within 5 Å": 0.43, "beyond": 0.1}, "hirshfeld_spins": {"P238": 0.29, "Si43": 0.24, "H239": 0.05}, "hyperfine_couplings_MHz": [{"atom": "P238", "isotope": "P-31", "isotropic": 423.4, "principal_values": [294.6, 295.0, 680.7]}, {"atom": "Si43", "isotope": "Si-29", "isotropic": -111.4, "principal_values": [-197.2, -68.6, -68.3]}, {"atom": "H239", "isotope": "H-1", "isotropic": -25.4, "principal_values": [-47.4, -47.3, 18.5]}, {"atom": "Si36", "isotope": "Si-29", "isotropic": 5.2, "principal_values": [2.6, 6.0, 7.0]}], "localised_orbitals": [{"eV": -0.35, "spin": "up", "filling": 1.0, "share_on_the_near_atoms": 0.63, "largest_shares": {"P238": 0.18, "Si43": 0.13, "H239": 0.11}}, {"eV": 0.6, "spin": "down", "filling": 0.0, "share_on_the_near_atoms": 0.69, "largest_shares": {"P238": 0.19, "Si43": 0.15, "H239": 0.11}}], "included_correction_for_periodic_images_eV": 0.05}, {"charge": "0", "net_spin_moment_mu_B": 0, "atoms": [{"atom": "P238", "bonds_angstrom": {"Si42": 2.301, "Si57": 2.32, "Si60": 2.327, "Si43": 2.381}, "bond_angles_degrees": [96.6, 110.9, 112.0, 112.1, 112.1, 112.3], "iao_charge": -0.06}, {"atom": "H239", "bonds_angstrom": {"Si43": 1.623}, "iao_charge": -0.22}], "new_bonds_angstrom": {"Si42–P238": 2.3, "Si43–P238": 2.38, "Si43–H239": 1.62, "Si57–P238": 2.32, "Si60–P238": 2.33}, "largest_move_of_a_host_atom_angstrom": {"within 5 Å": 0.35, "beyond": 0.09}, "included_correction_for_periodic_images_eV": 0.0, "near_atoms_angstrom": {"P238": [0.12, -1.24, 0.08], "H239": [-0.12, 1.24, -0.08], "Si43": [-1.07, 0.44, -1.12], "Si60": [1.42, 0.21, 1.35], "Si68": [0.05, 1.59, 2.7], "Si57": [-1.28, -2.54, 1.4], "Si51": [-2.73, 1.64, 0.04], "Si55": [2.76, 1.58, -0.03], "Si42": [1.44, -2.52, -1.3], "Si36": [0.07, 1.69, -2.77], "Si59": [-1.29, 2.96, 1.34], "Si44": [1.45, 2.98, -1.39], "Si35": [-2.47, -1.05, -2.58], "Si71": [2.81, -1.15, 2.71], "Si50": [0.07, 4.3, -0.03], "Si49": [-2.66, -3.84, -0.01], "Si34": [0.04, -3.84, -2.67], "Si66": [0.08, -3.89, 2.77], "Si53": [2.81, -3.87, 0.04]}}], "hydrogen's_vibrations_in_r²SCAN": {"charge": "0", "stretches_with_only_that_bond's_atoms_moving_per_cm": [{"bond": "Si43–H239", "length_angstrom": 1.611, "with_H": {"harmonic": 1389}, "with_D": {"harmonic": 999, "anharmonic_fundamental": 925}}], "harmonic_modes_of_its_H_with_all_other_atoms_held_per_cm": [729, 932, 1374], "their_zero_point_energy_eV": {"H": 0.188, "D": 0.133}}, "higher_forms_with_the_passivant": {"charge +2": {"r²SCAN": [{"eV_higher": 0.09, "net_spin_moment_mu_B": 0, "new_bonds_angstrom": {"Si42–P238": 2.36, "Si43–P238": 2.36, "Si55–H239": 1.62, "Si57–P238": 2.34, "Si60–P238": 2.31, "Si60–H239": 1.58}, "broken_bonds_angstrom": {"Si55–Si60": 3.14}}, {"eV_higher": 0.42, "net_spin_moment_mu_B": 0, "new_bonds_angstrom": {"Si42–P238": 2.32, "Si43–H239": 1.84, "Si57–P238": 2.33, "Si60–P238": 2.32, "P238–H239": 1.47}}, {"eV_higher": 0.46, "net_spin_moment_mu_B": 0, "new_bonds_angstrom": {"Si42–H239": 1.83, "Si43–P238": 2.33, "Si57–P238": 2.34, "Si60–P238": 2.32, "P238–H239": 1.47}}, {"eV_higher": 0.56, "net_spin_moment_mu_B": 0, "new_bonds_angstrom": {"Si42–P238": 2.33, "Si43–P238": 2.33, "Si57–P238": 2.32, "Si60–H239": 1.8, "P238–H239": 1.48}}]}, "charge +1": {"HSE06": [{"eV_higher": 0.22, "net_spin_moment_mu_B": 1, "new_bonds_angstrom": {"Si42–P238": 2.34, "Si43–P238": 2.35, "Si44–H239": 1.62, "Si55–H239": 1.62, "Si57–P238": 2.35, "Si60–P238": 2.34}, "broken_bonds_angstrom": {"Si44–Si55": 3.22}}, {"eV_higher": 0.27, "net_spin_moment_mu_B": 1, "new_bonds_angstrom": {"Si42–P238": 2.33, "Si43–P238": 2.36, "Si43–H239": 1.62, "Si57–P238": 2.34, "Si60–P238": 2.34}, "broken_bonds_angstrom": {"O123–Hf211": 2.9}}], "r²SCAN": [{"eV_higher": 0.15, "net_spin_moment_mu_B": 1, "new_bonds_angstrom": {"Si42–P238": 2.29, "Si43–P238": 2.29, "Si57–P238": 2.3, "Si60–H239": 1.65, "P238–H239": 1.63}}, {"eV_higher": 0.21, "net_spin_moment_mu_B": 1, "new_bonds_angstrom": {"Si42–P238": 2.34, "Si43–P238": 2.36, "Si44–H239": 1.62, "Si55–H239": 1.61, "Si57–P238": 2.36, "Si60–P238": 2.34}, "broken_bonds_angstrom": {"Si44–Si55": 3.23}}, {"eV_higher": 0.31, "net_spin_moment_mu_B": 1, "new_bonds_angstrom": {"Si42–P238": 2.37, "Si42–H239": 1.64, "Si43–P238": 2.31, "Si53–H239": 1.79, "Si57–P238": 2.36, "Si60–P238": 2.35}}, {"net_spin_moment_mu_B": 1, "new_bonds_angstrom": {"Si42–P238": 2.35, "Si43–P238": 2.36, "Si55–H239": 1.63, "Si57–P238": 2.35, "Si60–P238": 2.35}}, {"eV_higher": 0.46, "net_spin_moment_mu_B": 1, "new_bonds_angstrom": {"Si42–P238": 2.35, "Si43–P238": 2.35, "Si60–P238": 2.34, "P238–H239": 1.46}}]}, "charge 0": {"HSE06": [{"eV_higher": 0.08, "net_spin_moment_mu_B": 0, "new_bonds_angstrom": {"Si42–P238": 2.25, "Si43–H239": 1.49, "Si57–P238": 2.27, "Si60–P238": 2.27}}], "r²SCAN": [{"eV_higher": 0.04, "net_spin_moment_mu_B": 0, "new_bonds_angstrom": {"Si42–P238": 2.37, "Si42–H239": 1.63, "Si43–P238": 2.31, "Si57–P238": 2.32, "Si60–P238": 2.33}}, {"eV_higher": 0.09, "net_spin_moment_mu_B": 0, "new_bonds_angstrom": {"Si42–H239": 1.49, "Si43–P238": 2.25, "Si57–P238": 2.27, "Si60–P238": 2.26}}, {"eV_higher": 0.24, "net_spin_moment_mu_B": 0, "new_bonds_angstrom": {"Si42–P238": 2.32, "Si43–P238": 2.32, "Si60–P238": 2.32, "P238–H239": 1.52}}, {"eV_higher": 0.31, "net_spin_moment_mu_B": 0, "new_bonds_angstrom": {"Si42–P238": 2.35, "Si43–P238": 2.35, "Si55–H239": 1.67, "Si57–P238": 2.34, "Si60–P238": 2.35}}, {"eV_higher": 0.42, "net_spin_moment_mu_B": 0, "new_bonds_angstrom": {"Si42–P238": 2.35, "Si43–P238": 2.37, "Si44–H239": 1.72, "Si57–P238": 2.36, "Si60–P238": 2.36}}]}}, "run_times": ["r²SCAN relaxation in our DFT code, 27 runs (237 to 238 atoms): 115 to 728 s each on 16 vCPUs (AMD EPYC, Intel Xeon).", "search of the defect's forms with the learned potential PET-MAD, 6 runs (237 to 238 atoms): 154 to 412 s each on 16 vCPUs (AMD EPYC, Intel Xeon).", "r²SCAN single point with a search for lower states in our DFT code, 4 runs (237 to 238 atoms): 243 to 1,078 s each on 16 vCPUs (AMD EPYC, Intel Xeon).", "r²SCAN rough single points on the proposed forms in our DFT code, 14 runs (237 to 238 atoms): 31 to 286 s each on 16 vCPUs (AMD EPYC, AMD EPYC 9755, Intel Xeon).", "r²SCAN relaxation in our DFT code, 44 runs (237 to 238 atoms): 12 to 37 s each on one H100.", "relaxations with a learned potential, and not DFT, 14 runs (237 to 238 atoms): 5 to 14 s each on one shared H100.", "r²SCAN single point with a search for lower states in our DFT code, 4 runs (237 to 238 atoms): 16 to 21 s each on one H100.", "HSE06 relaxation in our DFT code (237 atoms): 712 s on 16 vCPUs (AMD EPYC).", "HSE06 single point with a search for lower states in our DFT code (237 atoms): 1,194 s on 32 vCPUs (AMD EPYC).", "HSE06 relaxation in our DFT code, 9 runs (237 to 238 atoms): 19 to 106 s each on one H100.", "HSE06 single point with a search for lower states in our DFT code, 4 runs (237 to 238 atoms): 55 to 68 s each on one H100.", "HISS single point with a search for lower states in our DFT code, 4 runs (237 to 238 atoms): 83 to 91 s each on one H100.", "HISS single point with a search for lower states in our DFT code (237 atoms): 1,365 s on 32 vCPUs (AMD EPYC).", "TASK single point with a search for lower states in our DFT code, 4 runs (237 to 238 atoms): 17 to 22 s each on one H100.", "TASK single point with a search for lower states in our DFT code (237 atoms): 240 s on 16 vCPUs (AMD EPYC).", "r²SCAN displacements of hydrogen in our DFT code (238 atoms): 1,076 s on 16 vCPUs (AMD EPYC 9755).", "HSE06 relaxation in our DFT code, 6 runs (238 atoms): 20 to 39 s each on one H200.", "HSE06 single point with a search for lower states in our DFT code, 3 runs (238 atoms): 57 to 67 s each on one H200."]}